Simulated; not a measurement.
{"material": "amorphous SiO₂/largely crystalline HfO₂ with an oxide layer of 75% Ra and 25% Dy", "family": "dipole layers between amorphous silica and largely crystalline hafnia", "design": {"dopant": "Ra", "codopant": "Dy", "share": 25}, "added_cations_1e14_per_cm2": {"Dy": 1.81, "Ra": 5.44}, "method": "Learned potentials made this structure. NEP89 quenched the two films, and PET-MAD relaxed them, and then, with every mass set to 25 u, melted the middle of the stack at 5000 K, held it at 3200 K for 4.5 ps, cooled it to 1400 K in 9 ps and then to 100 K, and relaxed it. r²SCAN in our DFT code at 500 eV (PAW, Γ point, dipole correction) then relaxed it for up to 12 steps, towards 0.12 eV/Å. Atoms tagged 0 stayed where the potentials put them, and those tagged 2 moved as one body. The undoped stacks' and crystalline oxides' values were calculated beforehand in our DFT code, with the same PAW files. A threshold shift is the vacuum step of a blank, which is the same stack with a layer of HfO₂, less this stack's. The learned potential is poor for open 4f shells, so it melted Y in place of Dy, and only the DFT relaxation tells the two apart. There Dy is trivalent, with its 4f electrons held in the core, so their levels are left out of the gap.", "check_against_measurements": "This method missed its check: for six elements, differences between mean shifts were 0.32 V off, where 0.25 was allowed and predicting no change gives 0.44. That supports a large change's direction, and not its size. The other quantities are unchecked. Measured with Dy alone, in other stacks: about −0.25 V from a 1 nm cap, of which an unknown share reached the interface (Van Elshocht et al., Journal of Vacuum Science and Technology B 27, 209, 2009). No measured shift was compared for Ra.", "limits": "There is no silicon channel, gate metal or fixed charge, and the layer was put at the interface by hand. The potentials have no explicit long-range electrostatics. PET-MAD's energies favour large dipoles more than r²SCAN's do, so it probably exaggerates differences between layers. The slab's free faces can set its gap. The melt's height is fixed by an assumed volume for each oxide, which the added thickness mostly repeats.", "note": "This is one small glass. Its step scatters from glass to glass by 0.6 to 1.2 V, depending on the layer, so only the mean of many is a prediction. A state's shares are as our DFT code divides it among the atoms, and another division would give other shares.", "caution": "Some of these results are doubtful; see the notes after them.", "zero_of_the_shifts": "The blank only adds HfO₂ to HfO₂, which should shift nothing, yet its vacuum step lies 0.26 ± 0.05 V from that of the stack with no layer, for an unknown cause. So the zero of these shifts is unsure by about that much, and those from the blank were mostly more negative than the measured ones.", "threshold_shift_of_all_cells_V": {"mean": -1.025, "standard_error": 0.08, "cells": 124, "mean_from_the_stack_with_no_layer": -0.768}, "r2SCAN": {"vacuum_step_hafnia_less_silica_eV": -1.336, "slab_gap_eV": 3.591, "highest_filled_state_shares": {"Si": 0.05, "O": 0.94, "Hf": 0.0, "Dy": 0.0, "Ra": 0.01}, "lowest_empty_state_shares": {"Si": 0.0, "O": 0.45, "Hf": 0.52, "Dy": 0.0, "Ra": 0.03}, "threshold_shift_V": -0.06, "largest_force_left_eV_per_angstrom": 0.09, "dopants": {"Dy": {"effective_coordination_number": 5.29, "oxygen_bond_angstrom": 2.255, "share_of_its_oxygens_on_Si": 0.58, "share_of_its_oxygens_on_Hf": 0.42}, "Ra": {"effective_coordination_number": 5.8, "oxygen_bond_angstrom": 2.799, "share_of_its_oxygens_on_Si": 0.45, "share_of_its_oxygens_on_Hf": 0.61}}, "Si_O_Si_bridges": 43, "oxygens_on_one_Si": 10, "O_O_bonds": 0}, "structure_from_the_learned_potentials": {"cell_angstrom": [10.5, 10.5, 30.0], "elements": "Si O O Si O O O O O O O O O O Si O O O O Si O Si O Si O O O Si O O Si O Si Si O O O O O Si O O Si Si Si Si Si O O O O O O Si Si O O O Si Si Si Si O O O O O O Si Si O O O O Hf O O Hf Hf O O Hf O O O O O Hf Hf O O Hf Hf O O Hf O O O O O Hf O O O Hf Hf Hf O O Hf O O O Hf O O O O O O O O Hf O Hf Hf Hf Hf O O O O O O O O Hf Hf Hf Hf O O O O Dy Ra Ra O Ra Ra O Ra Ra O O O O O Dy O", "tags": "10011111001101001000000010101101100110010001010000011001001111001111100122122122222111111222112121112121222112121222112211221121211122121222111111111111111111111", "positions_angstrom": [[5.368, 5.662, 9.998], [6.033, 1.217, 6.409], [3.886, 8.082, 8.725], [2.391, 6.005, 15.516], [10.254, 2.996, 11.405], [1.568, 5.272, 11.66], [9.886, 0.901, 9.873], [5.72, 4.146, 10.555], [4.447, 2.524, 8.136], [1.002, 2.716, 5.372], [5.105, 2.045, 11.815], [0.986, 6.84, 15.612], [8.086, 0.843, 8.095], [1.644, 7.516, 9.924], [3.244, 1.565, 8.665], [6.092, 9.52, 7.941], [1.74, 4.553, 15.146], [9.304, 9.105, 8.144], [6.905, 5.936, 6.138], [1.547, 9.244, 5.976], [5.449, 5.414, 8.388], [9.769, 4.477, 8.605], [0.288, 3.91, 7.505], [2.596, 6.413, 6.099], [3.837, 10.425, 12.12], [10.462, 9.365, 5.697], [8.181, 9.752, 10.514], [6.982, 0.121, 7.111], [6.77, 3.654, 13.016], [6.375, 6.661, 10.666], [2.14, 1.703, 5.987], [9.67, 4.916, 12.848], [3.453, 7.771, 13.533], [4.805, 9.402, 8.912], [7.857, 9.764, 6.043], [8.922, 3.2, 9.067], [2.458, 7.639, 12.258], [8.753, 5.523, 7.915], [1.642, 5.239, 5.501], [3.572, 1.507, 11.696], [5.622, 3.816, 6.236], [9.032, 7.354, 6.08], [8.516, 5.862, 6.351], [8.22, 9.964, 12.175], [4.952, 2.414, 6.585], [9.187, 2.292, 10.336], [9.152, 8.893, 6.508], [4.192, 6.049, 6.08], [2.104, 0.169, 5.435], [2.278, 7.878, 5.394], [9.487, 4.816, 5.49], [2.92, 1.777, 10.23], [2.578, 2.036, 12.804], [5.515, 5.344, 6.752], [2.284, 7.912, 8.476], [5.353, 9.395, 10.409], [2.138, 6.531, 7.654], [2.01, 1.713, 7.623], [8.861, 10.317, 9.15], [2.397, 6.552, 11.03], [0.073, 4.663, 11.516], [6.319, 3.09, 11.558], [3.814, 0.082, 8.503], [1.738, 9.137, 7.58], [10.214, 5.18, 10.01], [8.977, 0.792, 12.752], [3.792, 5.948, 10.506], [2.942, 8.831, 14.613], [5.207, 9.53, 11.989], [0.465, 4.179, 5.914], [3.65, 2.209, 5.638], [6.607, 10.071, 12.573], [7.291, 10.096, 24.561], [2.043, 3.085, 24.579], [8.416, 8.317, 20.354], [2.043, 10.089, 24.567], [4.486, 6.582, 24.628], [4.695, 8.36, 20.442], [5.915, 3.085, 23.087], [9.73, 3.088, 24.625], [7.29, 3.092, 24.555], [0.67, 10.09, 23.095], [9.732, 6.592, 24.619], [3.96, 2.304, 19.648], [7.723, 0.534, 16.365], [0.791, 10.402, 20.962], [6.01, 9.995, 20.964], [7.849, 2.426, 17.123], [7.667, 4.439, 20.453], [2.043, 6.592, 24.577], [4.486, 3.08, 24.623], [0.672, 3.091, 23.104], [2.557, 1.289, 20.587], [1.425, 1.222, 18.882], [10.056, 4.839, 22.809], [6.476, 9.788, 17.324], [2.079, 8.337, 22.615], [8.824, 6.423, 16.161], [2.974, 2.683, 16.956], [0.32, 4.158, 17.413], [7.327, 8.339, 22.61], [10.212, 5.102, 15.846], [10.054, 8.341, 22.803], [10.264, 8.121, 19.791], [2.082, 4.842, 22.622], [8.585, 8.34, 24.192], [3.335, 1.332, 24.2], [7.005, 1.245, 20.535], [2.9, 7.385, 20.14], [7.329, 4.847, 22.606], [10.12, 1.456, 20.065], [4.486, 10.082, 24.625], [8.26, 6.342, 20.297], [9.732, 10.09, 24.618], [8.582, 1.34, 24.189], [7.326, 1.34, 22.603], [5.598, 6.648, 20.957], [7.757, 8.663, 18.503], [10.054, 1.343, 22.805], [4.799, 1.333, 22.804], [3.309, 9.964, 20.411], [3.371, 6.297, 16.77], [4.804, 4.836, 22.812], [3.335, 8.332, 24.201], [6.539, 1.262, 18.579], [4.628, 1.967, 17.767], [8.582, 4.839, 24.192], [1.611, 8.844, 19.79], [5.917, 10.086, 23.093], [0.997, 2.79, 20.93], [5.068, 8.438, 18.537], [8.644, 0.044, 20.394], [2.079, 1.344, 22.615], [4.803, 8.333, 22.81], [9.557, 1.785, 18.126], [7.292, 6.591, 24.571], [4.584, 0.159, 17.03], [0.673, 6.59, 23.1], [5.921, 6.586, 23.098], [3.338, 4.833, 24.205], [0.993, 2.246, 17.145], [5.88, 2.984, 16.583], [3.479, 6.293, 14.233], [5.96, 8.438, 16.04], [1.797, 9.002, 17.872], [8.751, 2.841, 13.43], [1.031, 10.368, 13.283], [4.017, 3.33, 14.499], [6.136, 3.136, 20.977], [6.508, 6.17, 17.302], [7.418, 6.662, 12.934], [0.67, 1.133, 15.604], [9.932, 8.906, 16.664], [3.125, 4.886, 20.121], [7.709, 2.316, 11.079], [7.545, 3.998, 18.52], [8.923, 8.716, 12.877], [4.9, 8.176, 12.866], [8.825, 3.458, 15.534], [3.628, 8.605, 16.759], [8.68, 2.734, 20.663]]}, "structure_after_r2SCAN": {"cell_angstrom": [10.5, 10.5, 30.0], "elements": "Si O O Si O O O O O O O O O O Si O O O O Si O Si O Si O O O Si O O Si O Si Si O O O O O Si O O Si Si Si Si Si O O O O O O Si Si O O O Si Si Si Si O O O O O O Si Si O O O O Hf O O Hf Hf O O Hf O O O O O Hf Hf O O Hf Hf O O Hf O O O O O Hf O O O Hf Hf Hf O O Hf O O O Hf O O O O O O O O Hf O Hf Hf Hf Hf O O O O O O O O Hf Hf Hf Hf O O O O Dy Ra Ra O Ra Ra O Ra Ra O O O O O Dy O", "tags": "10011111001101001000000010101101100110010001010000011001001111001111100122122122222111111222112121112121222112121222112211221121211122121222111111111111111111111", "positions_angstrom": [[5.393, 5.656, 10.006], [6.033, 1.217, 6.409], [3.886, 8.082, 8.725], [2.467, 5.891, 15.41], [10.268, 2.972, 11.369], [1.6, 5.256, 11.603], [9.92, 0.881, 9.82], [5.694, 4.103, 10.464], [4.447, 2.524, 8.136], [1.002, 2.716, 5.372], [5.165, 2.036, 11.793], [1.082, 6.742, 15.484], [8.086, 0.843, 8.095], [1.637, 7.51, 9.907], [3.244, 1.565, 8.665], [6.092, 9.52, 7.941], [1.862, 4.472, 14.913], [9.304, 9.105, 8.144], [6.905, 5.936, 6.138], [1.547, 9.244, 5.976], [5.449, 5.414, 8.388], [9.769, 4.477, 8.605], [0.288, 3.91, 7.505], [2.596, 6.413, 6.099], [3.881, 10.426, 12.077], [10.462, 9.365, 5.697], [8.194, 9.726, 10.486], [6.982, 0.121, 7.111], [6.826, 3.717, 12.899], [6.408, 6.611, 10.711], [2.14, 1.703, 5.987], [9.84, 4.804, 12.969], [3.483, 7.757, 13.482], [4.805, 9.402, 8.912], [7.857, 9.764, 6.043], [8.946, 3.174, 9.029], [2.452, 7.64, 12.23], [8.753, 5.523, 7.915], [1.642, 5.239, 5.501], [3.626, 1.516, 11.691], [5.622, 3.816, 6.236], [9.032, 7.354, 6.08], [8.516, 5.862, 6.351], [8.265, 9.909, 12.144], [4.952, 2.414, 6.585], [9.212, 2.262, 10.301], [9.152, 8.893, 6.508], [4.192, 6.049, 6.08], [2.104, 0.169, 5.435], [2.278, 7.878, 5.394], [9.487, 4.816, 5.49], [2.946, 1.782, 10.227], [2.644, 2.061, 12.788], [5.515, 5.344, 6.752], [2.284, 7.912, 8.476], [5.4, 9.396, 10.381], [2.138, 6.531, 7.654], [2.01, 1.713, 7.623], [8.864, 10.31, 9.144], [2.414, 6.552, 11.01], [0.122, 4.617, 11.532], [6.35, 3.097, 11.476], [3.814, 0.082, 8.503], [1.738, 9.137, 7.58], [10.183, 5.153, 10.04], [9.04, 0.755, 12.611], [3.814, 5.959, 10.493], [2.98, 8.815, 14.561], [5.242, 9.517, 11.962], [0.465, 4.179, 5.914], [3.65, 2.209, 5.638], [6.655, 10.022, 12.555], [7.352, 10.018, 24.376], [2.104, 3.007, 24.394], [8.494, 8.243, 20.05], [2.104, 10.012, 24.382], [4.547, 6.504, 24.443], [4.725, 8.295, 20.257], [5.976, 3.007, 22.902], [9.791, 3.011, 24.44], [7.351, 3.015, 24.37], [0.731, 10.013, 22.91], [9.793, 6.514, 24.434], [4.003, 2.196, 19.451], [7.734, 0.473, 16.105], [0.833, 10.312, 20.776], [6.039, 9.943, 20.797], [7.872, 2.333, 16.929], [7.726, 4.338, 20.269], [2.103, 6.514, 24.392], [4.547, 3.002, 24.438], [0.733, 3.014, 22.919], [2.576, 1.217, 20.376], [1.443, 1.166, 18.7], [10.116, 4.762, 22.624], [6.536, 9.687, 17.074], [2.14, 8.26, 22.43], [8.86, 6.317, 15.682], [2.992, 2.48, 16.696], [0.286, 4.061, 17.022], [7.388, 8.262, 22.425], [10.272, 5.018, 15.402], [10.114, 8.263, 22.618], [10.352, 7.945, 19.715], [2.143, 4.765, 22.437], [8.646, 8.262, 24.007], [3.396, 1.255, 24.015], [7.034, 1.16, 20.324], [2.975, 7.307, 19.885], [7.39, 4.77, 22.421], [10.155, 1.374, 19.882], [4.546, 10.005, 24.44], [8.198, 6.274, 19.987], [9.793, 10.012, 24.433], [8.643, 1.262, 24.004], [7.386, 1.263, 22.418], [5.604, 6.562, 20.791], [7.943, 8.597, 18.186], [10.115, 1.266, 22.62], [4.86, 1.256, 22.618], [3.342, 9.886, 20.215], [3.443, 6.138, 16.677], [4.865, 4.758, 22.627], [3.395, 8.254, 24.016], [6.563, 1.096, 18.393], [4.62, 1.811, 17.562], [8.643, 4.762, 24.007], [1.663, 8.748, 19.58], [5.977, 10.008, 22.908], [1.041, 2.699, 20.771], [5.23, 8.377, 18.394], [8.673, -0.048, 20.2], [2.14, 1.267, 22.43], [4.863, 8.256, 22.625], [9.564, 1.738, 17.977], [7.353, 6.514, 24.386], [4.627, -0.002, 16.841], [0.734, 6.513, 22.915], [5.982, 6.508, 22.912], [3.398, 4.756, 24.02], [0.986, 2.181, 16.921], [5.883, 2.877, 16.463], [3.576, 6.279, 14.155], [6.019, 8.312, 15.82], [1.822, 8.935, 17.679], [8.741, 2.751, 13.336], [1.107, 10.355, 13.145], [4.211, 3.412, 14.361], [6.171, 3.071, 20.797], [6.734, 6.129, 17.233], [7.375, 6.711, 13.143], [0.524, 1.069, 15.432], [10.004, 8.858, 16.244], [3.456, 4.801, 20.0], [7.718, 2.291, 11.006], [7.546, 3.856, 18.385], [9.009, 8.697, 12.86], [4.913, 8.154, 12.794], [8.756, 3.361, 15.377], [3.686, 8.443, 16.654], [8.745, 2.657, 20.518]]}, "notes_on_the_results": {"known_limit": "Where our DFT code holds a lanthanide's 4f shell in the core, it uses pslibrary's PAW files with an added f projector. That projector was set by agreement with VASP, so a repeat in VASP isn't wholly independent. "}, "run_times": ["melt and quench of 2 cells with the learned potential PET-MAD, 64 runs (161 atoms): 2,037 to 5,938 s each on 4 vCPUs (AMD EPYC, Intel Xeon).", "r²SCAN relaxation in our DFT code, 127 runs (161 atoms): 320 to 2,757 s each on 16 vCPUs (AMD EPYC, Intel Xeon).", "HSE06 single point in our DFT code, 4 runs (161 atoms): 553 to 1,303 s each on 16 vCPUs (AMD EPYC, Intel Xeon)."]}